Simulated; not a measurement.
{"series": "A free film of polar orthorhombic (Pca2₁) HfO2 with (011) faces, 8 layers of cations thick, with its lattice free", "what_changes": "what cancels the polarisation's bound charge", "about": "These values are gathered from the members' own records, and the series may have further members that aren't given here. A pair of members is compared in the methods that have both. The methods disagree on it if two put it in opposite orders, each by more than any stated margin, and it's otherwise too close to tell if one is within that margin. Signs are counted likewise. A percentage is null where the mean size is within the margin. Agreement between methods doesn't show that they're right.", "quantities": [{"quantity": "the film's gap, in eV", "methods_and_checks": [{"for": ["nothing"], "about": "Single points, in VASP unless another code is named, on r²SCAN+rVV10 structures that the learned potential PET-MAD searched, at 0 K with static nuclei. One-shot HSE06 is HSE06's energy and levels on r²SCAN+rVV10's orbitals, without self-consistency. The crystals' ionisation energies in HSE06, one-shot or self-consistent, against 9 from photoemission on oxides and GaN: 7% off on average (our mark is 10%), and 3 are too large in size; the changes between them are 71% off (mark 50%), and 24 of 27 go the right way. This missed our marks. A search with twice the effort, from another seed, found a lower form, by over 0.02 J/m², in 0 of 40 bare films that keep their phase. The largest gain was 0.00 J/m², or 0% of their mean surface energy. The records give the forms so found, but a film with no such start may have missed as much. One-shot gaps are wider than self-consistent ones by 10% in TiO2, 32% in CeO2, and within 5% of them in our other compounds that had both."}, {"for": ["1 × (OH⁻ added on the polarisation's positive face and H⁺ added on its negative one)"], "about": "Single points, in VASP unless another code is named, on r²SCAN+rVV10 structures that the learned potential PET-MAD searched, at 0 K with static nuclei. One-shot HSE06 is HSE06's energy and levels on r²SCAN+rVV10's orbitals, without self-consistency. The crystals' ionisation energies in HSE06, one-shot or self-consistent, against 9 from photoemission on oxides and GaN: 7% off on average (our mark is 10%), and 3 are too large in size; the changes between them are 71% off (mark 50%), and 24 of 27 go the right way. This missed our marks. A search with twice the effort, from another seed, found a lower form, by over 0.02 J/m², in 3 of 34 films with an ending or moved ions that keep their phase. The largest gain was 0.09 J/m², or 8% of their mean surface energy. The records give the forms so found, but a film with no such start may have missed as much. With hydrogen on the faces, the levels depend on which of several nearly tied arrangements is lowest. In 33 of our first 94 watered films with several forms, those within 0.1 eV of each other differed by over 0.5 eV in the vacuum's step, and by up to 1.9 eV, or 30% of an ionisation energy. One-shot gaps are wider than self-consistent ones by 10% in TiO2, 32% in CeO2, and within 5% of them in our other compounds that had both."}], "members": [{"member": "nothing", "note": "It has left its phase, as it was cut.", "r²SCAN+rVV10": 4.7, "one-shot HSE06": 5.9, "HSE06": 5.81}, {"member": "1 × (OH⁻ added on the polarisation's positive face and H⁺ added on its negative one)", "r²SCAN+rVV10": 4.44, "one-shot HSE06": 5.64, "HSE06": 5.37}], "agreement": {"margin": 0.05, "all methods": {"on_each_member's_sign": {"agree": 2, "disagree": 0}, "on_each_pair's_order": {"agree": 1, "disagree": 0}}, "one-shot HSE06 against r²SCAN+rVV10": {"on_each_member's_sign": {"agree": 2, "disagree": 0}, "on_each_pair's_order": {"agree": 1, "disagree": 0}, "mean_difference": 1.2, "mean_absolute_difference_as_percent_of_the_mean_size": 26.3, "mean_absolute_difference_in_changes_between_members_as_percent_of_their_mean_size": 0.0}, "HSE06 against r²SCAN+rVV10": {"on_each_member's_sign": {"agree": 2, "disagree": 0}, "on_each_pair's_order": {"agree": 1, "disagree": 0}, "mean_difference": 1.02, "mean_absolute_difference_as_percent_of_the_mean_size": 22.3, "mean_absolute_difference_in_changes_between_members_as_percent_of_their_mean_size": 69.2}}}, {"quantity": "the mean strain of the free lattice, in per cent", "methods_and_checks": [{"for": ["nothing"], "about": "Single points, in VASP unless another code is named, on r²SCAN+rVV10 structures that the learned potential PET-MAD searched, at 0 K with static nuclei. One-shot HSE06 is HSE06's energy and levels on r²SCAN+rVV10's orbitals, without self-consistency. It hasn't been checked against measurements. A search with twice the effort, from another seed, found a lower form, by over 0.02 J/m², in 0 of 40 bare films that keep their phase. The largest gain was 0.00 J/m², or 0% of their mean surface energy. The records give the forms so found, but a film with no such start may have missed as much."}, {"for": ["1 × (OH⁻ added on the polarisation's positive face and H⁺ added on its negative one)"], "about": "Single points, in VASP unless another code is named, on r²SCAN+rVV10 structures that the learned potential PET-MAD searched, at 0 K with static nuclei. One-shot HSE06 is HSE06's energy and levels on r²SCAN+rVV10's orbitals, without self-consistency. It hasn't been checked against measurements. A search with twice the effort, from another seed, found a lower form, by over 0.02 J/m², in 3 of 34 films with an ending or moved ions that keep their phase. The largest gain was 0.09 J/m², or 8% of their mean surface energy. The records give the forms so found, but a film with no such start may have missed as much."}], "members": [{"member": "nothing", "note": "It has left its phase, as it was cut.", "r²SCAN+rVV10": -1.33}, {"member": "1 × (OH⁻ added on the polarisation's positive face and H⁺ added on its negative one)", "r²SCAN+rVV10": -0.8}]}, {"quantity": "the vacuum's level beside the polarisation's negative face, over that beside its positive one, in eV", "methods_and_checks": [{"for": ["nothing"], "about": "Single points, in VASP unless another code is named, on r²SCAN+rVV10 structures that the learned potential PET-MAD searched, at 0 K with static nuclei. One-shot HSE06 is HSE06's energy and levels on r²SCAN+rVV10's orbitals, without self-consistency. It hasn't been checked against measurements. A search with twice the effort, from another seed, found a lower form, by over 0.02 J/m², in 0 of 40 bare films that keep their phase. The largest gain was 0.00 J/m², or 0% of their mean surface energy. The records give the forms so found, but a film with no such start may have missed as much."}, {"for": ["1 × (OH⁻ added on the polarisation's positive face and H⁺ added on its negative one)"], "about": "Single points, in VASP unless another code is named, on r²SCAN+rVV10 structures that the learned potential PET-MAD searched, at 0 K with static nuclei. One-shot HSE06 is HSE06's energy and levels on r²SCAN+rVV10's orbitals, without self-consistency. It hasn't been checked against measurements. A search with twice the effort, from another seed, found a lower form, by over 0.02 J/m², in 3 of 34 films with an ending or moved ions that keep their phase. The largest gain was 0.09 J/m², or 8% of their mean surface energy. The records give the forms so found, but a film with no such start may have missed as much. With hydrogen on the faces, the levels depend on which of several nearly tied arrangements is lowest. In 33 of our first 94 watered films with several forms, those within 0.1 eV of each other differed by over 0.5 eV in the vacuum's step, and by up to 1.9 eV, or 30% of an ionisation energy."}], "members": [{"member": "nothing", "note": "It has left its phase, as it was cut.", "r²SCAN+rVV10": 0.0, "r²SCAN": 0.0, "PBEsol": 0.0, "LDA": 0.0}, {"member": "1 × (OH⁻ added on the polarisation's positive face and H⁺ added on its negative one)", "r²SCAN+rVV10": -1.02, "r²SCAN": -1.03, "PBEsol": -0.9, "LDA": -0.84}], "agreement": {"margin": 0.05, "all methods": {"on_each_member's_sign": {"agree": 1, "disagree": 0, "too_close_to_tell": 1}, "on_each_pair's_order": {"agree": 1, "disagree": 0}}, "r²SCAN against r²SCAN+rVV10": {"on_each_member's_sign": {"agree": 1, "disagree": 0, "too_close_to_tell": 1}, "on_each_pair's_order": {"agree": 1, "disagree": 0}, "mean_difference": -0.005, "mean_absolute_difference_as_percent_of_the_mean_size": 1.0, "mean_absolute_difference_in_changes_between_members_as_percent_of_their_mean_size": 1.0}, "PBEsol against r²SCAN+rVV10": {"on_each_member's_sign": {"agree": 1, "disagree": 0, "too_close_to_tell": 1}, "on_each_pair's_order": {"agree": 1, "disagree": 0}, "mean_difference": 0.06, "mean_absolute_difference_as_percent_of_the_mean_size": 11.8, "mean_absolute_difference_in_changes_between_members_as_percent_of_their_mean_size": 11.8}, "LDA against r²SCAN+rVV10": {"on_each_member's_sign": {"agree": 1, "disagree": 0, "too_close_to_tell": 1}, "on_each_pair's_order": {"agree": 1, "disagree": 0}, "mean_difference": 0.09, "mean_absolute_difference_as_percent_of_the_mean_size": 17.6, "mean_absolute_difference_in_changes_between_members_as_percent_of_their_mean_size": 17.6}}}]}